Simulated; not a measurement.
{"formula": "TiPd2Au", "space_group": "Pmmn", "property": "Mössbauer parameters", "of": {"nucleus": "197Au"}, "method": {"name": "r²SCAN", "program": "dft", "known_error": "Those of linear gold(I) were 11 to 38% too small, and those of square-planar gold(III) up to 1.9 mm/s off, most of all where the measured one is near zero."}, "notes": ["Spin–orbit coupling is left out, which can move the gradients at and beside Au. In our tests it moved some heavy elements' by next to nothing, and Bi's in Bi₂Se₃ by over half.", "The line was fitted to shifts from −1.47 to +2.45 mm/s, so one outside that range may be further off."], "values": {"sites": {"Au": {"isomer_shift_mm_per_s": null, "quadrupole_splitting_mm_per_s": 2.15, "Vzz_1e21_V_per_m2": 19.6, "asymmetry": 0.47, "Vzz_axis": "along b (towards a neighbouring Ti)"}}}, "structure": {"origin_choice": 2, "cell": {"a": 4.594, "b": 5.565, "c": 4.838}, "sites": [["Ti", "2a", 0.25, 0.25, 0.1654], ["Pd", "4e", 0.25, 0.0003, 0.6682], ["Au", "2b", 0.25, 0.75, 0.1644]], "relaxed_in": "r²SCAN", "starting_structure": "a calculated one from the Alexandria database"}, "ground_state": {"method": "r²SCAN", "program": "dft", "energy_above_hull_meV_per_atom": 5, "magnetic_order": "none"}, "notes_on_the_results": {"notes": ["The parameters are for atoms at rest. Velocities are for the γ ray of 77.3 keV. The splitting has the sign of eQVzz, for the ground level's tabulated quadrupole moment Q of +547 mb (Stone, IAEA, INDC(NDS)-0833, 2021).", "At Au the isomer shift comes out as +3.72 mm/s.", "By Löwdin's projections in the DFT code, Au's d orbitals hold 9.61 electrons, and dxy + dx²−y² − (dxz + dyz)/2 − dz² is +0.03, with z along the axis of Vzz. These counts move charge from anions to cations, so they compare only between sites with like neighbours, and to about 0.03 electron. A positive imbalance makes Vzz more positive, but uneven p orbitals, which aren't counted, often outweigh it.", "The isomer shift is against a source in Pt, from the density at the nucleus by a straight line that is fitted to the measured shifts of 12 sites. It misses those by nearly a fifth of their range, so the shift isn't given as a value."]}, "run_times": {"this_property": ["r²SCAN single point with electric field gradients (8 atoms, 3,120 k-points): 6.5 min on 4 vCPUs (Intel Xeon).", "r²SCAN single point with electric field gradients on a coarser k-mesh as a check (8 atoms, 1,440 k-points): 28 s on 4 vCPUs (Intel Xeon).", "r²SCAN single point (8 atoms, 756 k-points): 34 s on 4 vCPUs (AMD EPYC).", "Together these used 30 vCPU-minutes."]}}